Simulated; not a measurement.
{"material": "amorphous Si₀.₉Zr₀.₁O₂ on GaAs", "family": "amorphous insulators on silicon, germanium and other cubic channels", "design": {"channel": "GaAs", "host": "Si", "guest": "Zr", "share": 0.1, "nitrogen": 0}, "what": "one periodic stack of amorphous Si₀.₉Zr₀.₁O₂ and GaAs(001), with two interfaces", "formula": "Ga48Zr5As40O108Si43", "method": "A stack is periodic, with two abrupt interfaces on GaAs(001), and has no native oxide, interlayer, hydrogen or fixed charge. Both of the channel's faces end in Ga. The insulator has just enough extra anions to take the electrons of the faces' cut bonds. The insulator was melted and quenched between the faces by the learned potential PET-MAD, with every mass set to 25 u, under restraints that keep the channel whole, its back bonds free of anions, the anions apart and the film unpolarised. Then r²SCAN relaxed it for up to about eight steps at one k-point, with the channel's inner planes held, and lined up the two sides by the potentials at their atoms. The insulator's edges are medians over 6 cells of the glass alone, which PET-MAD quenched and r²SCAN relaxed. They are from PBE0 with 1/ε∞ of exact exchange, in one snapshot of PET-MAD's zero-point and 300 K vibrations. The channel's edges are HSE06's at r²SCAN's lattice, with the valence edge raised as spin–orbit coupling raises r²SCAN's. The code is our DFT code, but for the channel's lattice and spin–orbit shift and the glass's ε∞, which are VASP's.", "check_against_measurements": {"summary": "This method failed its check, against internal photoemission from one group on 12 channels and photoemission from seven groups on silicon. Between channels, a change in the insulator's conduction edge over the channel's valence edge was 0.68 eV off (root mean square), where 0.5 was allowed and predicting no change gives 0.70. A change of insulator was 0.69 eV off for electrons, against 0.64, and 0.87 for holes, against 0.92. Without silica, both were about twice as far off as predicting no change. Against internal photoemission, the conduction edges of insulators other than silica lay 0.5 eV too low on silicon, on average, and 0.5 eV too high on germanium. Barriers for holes were 0.7 eV too high on average, and Al₂O₃'s and HfO₂'s on silicon 0.9 to 2.3 eV too high. Nine of the alloy channels weren't compared, SiGe among them. The channel's gap, which the barrier for electrons subtracts, is unchecked, as are the density, the permittivity and the bonds.", "properties": {}}, "caveats": ["The potential feels no long-range field, and it sets where the ions near the interface end up, and so the interface's dipole. Melting eight pairs again in r²SCAN moved their mean barriers by up to 0.7 eV, and the standard errors leave that out.", "A stack has a gap if r²SCAN gives it over 0.3 eV at its one k-point. The others are averaged in, and the mean is unsound if they are the majority.", "By our own rule, a cell is partly crystallised if its cations' strongest Bragg peak is over half a perfect crystal's. Glassy ones have 0.15 to 0.4 of it, and some lie between.", "The hybrid's gaps of these glasses can miss those of real films by about 2 eV either way. Silica's is 9.9 eV against a measured 8.9 (Afanas'ev and Stesmans, 2000)."], "this_stack": {"electron_barrier_ev": 3.431, "hole_barrier_ev": 4.729, "r2scan_gap_at_one_k_point_ev": 1.577}, "mean_of_all_stacks": {"electron_barrier_ev": 3.791, "hole_barrier_ev": 4.368, "percent_with_a_gap": 90.0}, "partly_crystallised": false, "strongest_bragg_peak_of_the_cations": 0.174, "mean_atom_of_the_channel_faces": {"bonds_to_insulator_anions": 1.938, "bonds_to_insulator_cations": 0.062, "bonds_along_the_face": 0.0, "share_with_under_four_bonds": 0.188}, "largest_force_left_ev_angstrom": 0.055, "quench_ps": 13.8, "structure_from_learned_potential": {"lattice_angstrom": [[11.336, 0.0, 0.0], [0.0, 11.336, 0.0], [0.0, 0.0, 32.248]], "sites_fractional": [["Ga", 0.9559, 0.0067, 0.4612], ["Ga", 0.2763, 0.2787, 0.4358], ["Ga", 0.0054, 0.51, 0.4428], ["Ga", 0.2082, 0.7161, 0.4342], ["Ga", 0.4815, 0.0364, 0.4371], ["Ga", 0.7081, 0.2144, 0.4467], ["Ga", 0.4782, 0.5001, 0.4277], ["Ga", 0.7395, 0.7533, 0.4276], ["As", 0.1139, 0.3711, 0.3977], ["As", 0.3777, 0.148, 0.3869], ["As", 0.1051, 0.8824, 0.4029], ["As", 0.3615, 0.6322, 0.3871], ["As", 0.6286, 0.3737, 0.3988], ["As", 0.8597, 0.1161, 0.4029], ["As", 0.6149, 0.8928, 0.3946], ["As", 0.8824, 0.6301, 0.3945], ["Ga", 0.9946, 0.2436, 0.3543], ["Ga", 0.2453, 0.9972, 0.3546], ["Ga", 0.0042, 0.7583, 0.3517], ["Ga", 0.2406, 0.4924, 0.3504], ["Ga", 0.5115, 0.2612, 0.3481], ["Ga", 0.7508, 0.9985, 0.3514], ["Ga", 0.5007, 0.7554, 0.3501], ["Ga", 0.7536, 0.5014, 0.3524], ["As", 0.125, 0.125, 0.3076], ["As", 0.375, 0.375, 0.3076], ["As", 0.125, 0.625, 0.3076], ["As", 0.375, 0.875, 0.3076], ["As", 0.625, 0.125, 0.3076], ["As", 0.875, 0.375, 0.3076], ["As", 0.625, 0.625, 0.3076], ["As", 0.875, 0.875, 0.3076], ["Ga", 0.0, 0.0, 0.2637], ["Ga", 0.25, 0.25, 0.2637], ["Ga", 0.0, 0.5, 0.2637], ["Ga", 0.25, 0.75, 0.2637], ["Ga", 0.5, 0.0, 0.2637], ["Ga", 0.75, 0.25, 0.2637], ["Ga", 0.5, 0.5, 0.2637], ["Ga", 0.75, 0.75, 0.2637], ["As", 0.125, 0.375, 0.2197], ["As", 0.375, 0.125, 0.2197], ["As", 0.125, 0.875, 0.2197], ["As", 0.375, 0.625, 0.2197], ["As", 0.625, 0.375, 0.2197], ["As", 0.875, 0.125, 0.2197], ["As", 0.625, 0.875, 0.2197], ["As", 0.875, 0.625, 0.2197], ["Ga", 0.0, 0.25, 0.1758], ["Ga", 0.25, 0.0, 0.1758], ["Ga", 0.0, 0.75, 0.1758], ["Ga", 0.25, 0.5, 0.1758], ["Ga", 0.5, 0.25, 0.1758], ["Ga", 0.75, 0.0, 0.1758], ["Ga", 0.5, 0.75, 0.1758], ["Ga", 0.75, 0.5, 0.1758], ["As", 0.125, 0.125, 0.1318], ["As", 0.375, 0.375, 0.1318], ["As", 0.125, 0.625, 0.1318], ["As", 0.375, 0.875, 0.1318], ["As", 0.625, 0.125, 0.1318], ["As", 0.875, 0.375, 0.1318], ["As", 0.625, 0.625, 0.1318], ["As", 0.875, 0.875, 0.1318], ["Ga", 0.006, 0.9937, 0.088], ["Ga", 0.2577, 0.247, 0.085], ["Ga", 0.0128, 0.4896, 0.0869], ["Ga", 0.2501, 0.746, 0.0882], ["Ga", 0.5065, 0.0028, 0.0869], ["Ga", 0.755, 0.2421, 0.0876], ["Ga", 0.5086, 0.4886, 0.0891], ["Ga", 0.7563, 0.7455, 0.0901], ["As", 0.1296, 0.3649, 0.0384], ["As", 0.4007, 0.1359, 0.0401], ["As", 0.1408, 0.8794, 0.0411], ["As", 0.3649, 0.6043, 0.049], ["As", 0.6592, 0.3904, 0.0475], ["As", 0.8816, 0.1089, 0.0422], ["As", 0.6453, 0.8785, 0.0465], ["As", 0.8793, 0.616, 0.0458], ["Ga", 0.0255, 0.205, 0.9973], ["Ga", 0.2566, 0.0285, 0.9987], ["Ga", 0.9829, 0.7671, 0.0093], ["Ga", 0.2831, 0.4604, 0.9934], ["Ga", 0.5378, 0.283, 0.0013], ["Ga", 0.7845, 0.9691, 0.9936], ["Ga", 0.5148, 0.7314, 0.0229], ["Ga", 0.7633, 0.545, 0.9859], ["Si", 0.697, 0.7042, 0.5707], ["O", 0.2987, 0.9651, 0.9495], ["O", 0.6326, 0.2438, 0.9585], ["O", 0.1052, 0.8145, 0.8824], ["O", 0.3422, 0.2538, 0.6073], ["O", 0.2542, 0.7178, 0.9367], ["Si", 0.3123, 0.7532, 0.8188], ["O", 0.7124, 0.4842, 0.672], ["O", 0.2722, 0.3563, 0.6988], ["Si", 0.6323, 0.5409, 0.636], ["O", 0.4533, 0.0963, 0.5518], ["O", 0.2101, 0.4265, 0.8571], ["O", 0.8473, 0.7073, 0.6926], ["O", 0.4328, 0.8005, 0.9813], ["O", 0.0484, 0.3613, 0.9105], ["O", 0.4436, 0.4573, 0.539], ["Si", 0.3035, 0.4021, 0.8212], ["Si", 0.952, 0.2067, 0.6663], ["O", 0.0775, 0.335, 0.7408], ["O", 0.9257, 0.1502, 0.7112], ["Si", 0.3345, 0.1389, 0.5776], ["Si", 0.6517, 0.0473, 0.9097], ["O", 0.3982, 0.9612, 0.7352], ["O", 0.8447, 0.9443, 0.4967], ["O", 0.7454, 0.9974, 0.9419], ["O", 0.6952, 0.7525, 0.9213], ["O", 0.3507, 0.5183, 0.7955], ["O", 0.5987, 0.8592, 0.7141], ["O", 0.224, 0.158, 0.5465], ["Si", 0.5788, 0.287, 0.7531], ["Si", 0.1786, 0.6984, 0.8945], ["O", 0.8589, 0.404, 0.5532], ["O", 0.0889, 0.2364, 0.6578], ["Si", 0.5762, 0.4137, 0.5493], ["Zr", 0.98, 0.6431, 0.6593], ["O", 0.7882, 0.2582, 0.4922], ["Si", 0.011, 0.0884, 0.8364], ["Si", 0.5657, 0.6423, 0.8042], ["O", 0.6402, 0.9563, 0.8698], ["O", 0.4875, 0.6049, 0.4743], ["O", 0.2707, 0.9518, 0.5143], ["O", 0.8878, 0.7641, 0.8819], ["O", 0.2162, 0.9062, 0.6704], ["O", 0.9716, 0.1153, 0.7891], ["O", 0.2731, 0.6749, 0.8581], ["O", 0.5793, 0.6581, 0.5471], ["Si", 0.7883, 0.9514, 0.5431], ["O", 0.2875, 0.8903, 0.8261], ["O", 0.6184, 0.305, 0.8014], ["O", 0.1392, 0.5873, 0.4588], ["Zr", 0.6049, 0.7943, 0.8718], ["O", 0.2939, 0.5984, 0.6408], ["O", 0.6861, 0.7228, 0.4779], ["O", 0.6168, 0.4554, 0.5959], ["O", 0.537, 0.6102, 0.7568], ["Zr", 0.2199, 0.335, 0.6412], ["O", 0.9004, 0.5464, 0.6181], ["O", 0.9427, 0.1886, 0.9499], ["O", 0.6798, 0.6698, 0.6194], ["O", 0.9204, 0.1131, 0.6307], ["O", 0.669, 0.4516, 0.5122], ["Si", 0.0159, 0.4624, 0.7327], ["O", 0.9866, 0.8982, 0.6592], ["O", 0.8679, 0.6164, 0.9489], ["O", 0.6912, 0.3008, 0.7228], ["O", 0.1023, 0.7114, 0.6207], ["Si", 0.1514, 0.4528, 0.9023], ["Si", 0.3839, 0.0957, 0.7514], ["O", 0.0723, 0.0667, 0.4918], ["O", 0.4579, 0.7344, 0.8198], ["Si", 0.9892, 0.8239, 0.8528], ["O", 0.2886, 0.7315, 0.4857], ["Si", 0.9541, 0.0512, 0.7452], ["Si", 0.3164, 0.9218, 0.6343], ["O", 0.8869, 0.8346, 0.9676], ["O", 0.709, 0.8404, 0.5586], ["O", 0.3785, 0.9152, 0.4449], ["Zr", 0.3247, 0.5347, 0.5031], ["Si", 0.2352, 0.6868, 0.6068], ["Si", 0.943, 0.2661, 0.9086], ["O", 0.0787, 0.7634, 0.7199], ["O", 0.2399, 0.6127, 0.5623], ["O", 0.2832, 0.1526, 0.4702], ["O", 0.4514, 0.4267, 0.9785], ["O", 0.5763, 0.1267, 0.4777], ["Si", 0.094, 0.8922, 0.6945], ["Si", 0.0926, 0.7054, 0.7682], ["Si", 0.3944, 0.7409, 0.9395], ["Si", 0.802, 0.3938, 0.5067], ["O", 0.401, 0.7585, 0.6917], ["O", 0.8625, 0.3168, 0.6641], ["Si", 0.7833, 0.3858, 0.6981], ["Zr", 0.7679, 0.8567, 0.7017], ["O", 0.6656, 0.4688, 0.9464], ["Si", 0.8956, 0.5352, 0.5687], ["Si", 0.8938, 0.9754, 0.6277], ["O", 0.2324, 0.7199, 0.7788], ["Si", 0.8369, 0.742, 0.9288], ["O", 0.873, 0.4452, 0.732], ["O", 0.2547, 0.3181, 0.7855], ["O", 0.4439, 0.9474, 0.6557], ["O", 0.5216, 0.0406, 0.9322], ["O", 0.5079, 0.1656, 0.7435], ["Si", 0.1398, 0.5008, 0.5585], ["O", 0.4852, 0.8263, 0.5075], ["Si", 0.5791, 0.1373, 0.5315], ["O", 0.0523, 0.5681, 0.7653], ["Si", 0.2078, 0.0812, 0.5045], ["O", 0.8092, 0.6366, 0.5519], ["Si", 0.5554, 0.3797, 0.8386], ["O", 0.0779, 0.9887, 0.7305], ["O", 0.265, 0.1554, 0.7317], ["O", 0.1538, 0.0805, 0.8379], ["O", 0.0578, 0.5113, 0.6878], ["O", 0.2456, 0.4566, 0.9393], ["Si", 0.6865, 0.2944, 0.9152], ["O", 0.315, 0.8045, 0.6049], ["O", 0.0198, 0.5659, 0.5468], ["O", 0.6735, 0.7215, 0.8203], ["O", 0.3596, 0.4127, 0.4557], ["O", 0.8213, 0.3412, 0.9091], ["O", 0.3427, 0.5598, 0.717], ["O", 0.9559, 0.9601, 0.8477], ["O", 0.6923, 0.06, 0.5455], ["O", 0.1952, 0.4272, 0.5211], ["Si", 0.5413, 0.5286, 0.9593], ["Si", 0.2858, 0.0303, 0.835], ["Si", 0.466, 0.8831, 0.7003], ["O", 0.6917, 0.1679, 0.8892], ["O", 0.3648, 0.0934, 0.8006], ["O", 0.1341, 0.4379, 0.6022], ["O", 0.4362, 0.8383, 0.9026], ["O", 0.0944, 0.5857, 0.8988], ["Si", 0.4274, 0.5154, 0.7527], ["O", 0.8941, 0.9521, 0.5781], ["O", 0.1658, 0.1481, 0.984], ["O", 0.588, 0.2708, 0.5476], ["Si", 0.4003, 0.9828, 0.9171], ["O", 0.7694, 0.9395, 0.6482], ["O", 0.5704, 0.5212, 0.8301], ["Si", 0.5614, 0.7052, 0.5], ["O", 0.3559, 0.0533, 0.8774], ["O", 0.2876, 0.0326, 0.6066], ["Si", 0.2157, 0.2906, 0.7384], ["O", 0.5098, 0.5677, 0.6593], ["O", 0.9612, 0.188, 0.8667], ["O", 0.882, 0.4652, 0.4742], ["O", 0.0169, 0.7658, 0.8066], ["Si", 0.3909, 0.625, 0.6763], ["O", 0.6038, 0.6161, 0.9946], ["O", 0.5989, 0.3655, 0.8848], ["O", 0.469, 0.6194, 0.9283], ["O", 0.4839, 0.3898, 0.7432], ["O", 0.8524, 0.9516, 0.744], ["Si", 0.3544, 0.8592, 0.49], ["O", 0.4187, 0.3419, 0.8405]]}, "structure_after_r2scan": {"lattice_angstrom": [[11.336, 0.0, 0.0], [0.0, 11.336, 0.0], [0.0, 0.0, 32.248]], "sites_fractional": [["Ga", 0.9466, 0.0063, 0.4613], ["Ga", 0.2705, 0.2772, 0.4345], ["Ga", 0.0003, 0.5089, 0.4431], ["Ga", 0.2033, 0.7152, 0.4339], ["Ga", 0.4829, 0.0291, 0.4357], ["Ga", 0.6999, 0.2143, 0.4461], ["Ga", 0.4735, 0.4992, 0.4282], ["Ga", 0.7396, 0.7575, 0.4299], ["As", 0.1091, 0.3711, 0.3974], ["As", 0.3765, 0.1465, 0.3874], ["As", 0.1017, 0.883, 0.4031], ["As", 0.3578, 0.6315, 0.3874], ["As", 0.6248, 0.3746, 0.3991], ["As", 0.8553, 0.1179, 0.403], ["As", 0.6149, 0.8915, 0.3942], ["As", 0.8798, 0.6327, 0.3956], ["Ga", 0.9923, 0.2428, 0.3538], ["Ga", 0.2444, 0.9965, 0.3551], ["Ga", 0.0032, 0.758, 0.3517], ["Ga", 0.2385, 0.4906, 0.3503], ["Ga", 0.51, 0.2601, 0.3482], ["Ga", 0.7508, 0.9994, 0.3511], ["Ga", 0.4982, 0.7528, 0.3503], ["Ga", 0.7527, 0.5017, 0.3529], ["As", 0.125, 0.125, 0.3076], ["As", 0.375, 0.375, 0.3076], ["As", 0.125, 0.625, 0.3076], ["As", 0.375, 0.875, 0.3076], ["As", 0.625, 0.125, 0.3076], ["As", 0.875, 0.375, 0.3076], ["As", 0.625, 0.625, 0.3076], ["As", 0.875, 0.875, 0.3076], ["Ga", 0.0, 0.0, 0.2637], ["Ga", 0.25, 0.25, 0.2637], ["Ga", 0.0, 0.5, 0.2637], ["Ga", 0.25, 0.75, 0.2637], ["Ga", 0.5, 0.0, 0.2637], ["Ga", 0.75, 0.25, 0.2637], ["Ga", 0.5, 0.5, 0.2637], ["Ga", 0.75, 0.75, 0.2637], ["As", 0.125, 0.375, 0.2197], ["As", 0.375, 0.125, 0.2197], ["As", 0.125, 0.875, 0.2197], ["As", 0.375, 0.625, 0.2197], ["As", 0.625, 0.375, 0.2197], ["As", 0.875, 0.125, 0.2197], ["As", 0.625, 0.875, 0.2197], ["As", 0.875, 0.625, 0.2197], ["Ga", 0.0, 0.25, 0.1758], ["Ga", 0.25, 0.0, 0.1758], ["Ga", 0.0, 0.75, 0.1758], ["Ga", 0.25, 0.5, 0.1758], ["Ga", 0.5, 0.25, 0.1758], ["Ga", 0.75, 0.0, 0.1758], ["Ga", 0.5, 0.75, 0.1758], ["Ga", 0.75, 0.5, 0.1758], ["As", 0.125, 0.125, 0.1318], ["As", 0.375, 0.375, 0.1318], ["As", 0.125, 0.625, 0.1318], ["As", 0.375, 0.875, 0.1318], ["As", 0.625, 0.125, 0.1318], ["As", 0.875, 0.375, 0.1318], ["As", 0.625, 0.625, 0.1318], ["As", 0.875, 0.875, 0.1318], ["Ga", 0.0039, 0.9948, 0.0878], ["Ga", 0.2558, 0.2477, 0.0849], ["Ga", 0.0111, 0.4916, 0.0872], ["Ga", 0.2486, 0.7471, 0.088], ["Ga", 0.5047, 0.0037, 0.0867], ["Ga", 0.7551, 0.2426, 0.0874], ["Ga", 0.5075, 0.4904, 0.0889], ["Ga", 0.7542, 0.7478, 0.0898], ["As", 0.1265, 0.367, 0.0385], ["As", 0.3974, 0.1363, 0.0395], ["As", 0.1378, 0.8804, 0.0407], ["As", 0.3619, 0.6042, 0.0486], ["As", 0.6568, 0.3898, 0.0467], ["As", 0.8781, 0.109, 0.0419], ["As", 0.6424, 0.8799, 0.0454], ["As", 0.8764, 0.6165, 0.0457], ["Ga", 0.0233, 0.2067, 0.9977], ["Ga", 0.2509, 0.0295, 0.9984], ["Ga", 0.9787, 0.7687, 0.0095], ["Ga", 0.2794, 0.4618, 0.993], ["Ga", 0.5316, 0.2829, 0.0009], ["Ga", 0.781, 0.9698, 0.9925], ["Ga", 0.5112, 0.7326, 0.0223], ["Ga", 0.756, 0.541, 0.9873], ["Si", 0.6856, 0.7044, 0.5706], ["O", 0.291, 0.9644, 0.9492], ["O", 0.6239, 0.2427, 0.9577], ["O", 0.0959, 0.8116, 0.8834], ["O", 0.3324, 0.2516, 0.6076], ["O", 0.2482, 0.7158, 0.9366], ["Si", 0.3005, 0.7522, 0.8184], ["O", 0.699, 0.4835, 0.6714], ["O", 0.2602, 0.3549, 0.6988], ["Si", 0.6193, 0.5404, 0.6351], ["O", 0.444, 0.0965, 0.5518], ["O", 0.1986, 0.4245, 0.8568], ["O", 0.8365, 0.7062, 0.6914], ["O", 0.4284, 0.8001, 0.9805], ["O", 0.0403, 0.3588, 0.911], ["O", 0.432, 0.4577, 0.538], ["Si", 0.293, 0.4013, 0.821], ["Si", 0.9389, 0.2054, 0.6666], ["O", 0.0664, 0.335, 0.7417], ["O", 0.9125, 0.1496, 0.7117], ["Si", 0.3244, 0.1385, 0.5769], ["Si", 0.6439, 0.0484, 0.9093], ["O", 0.3876, 0.9611, 0.7338], ["O", 0.8323, 0.9418, 0.4958], ["O", 0.7418, 0.004, 0.941], ["O", 0.6864, 0.7565, 0.9225], ["O", 0.3377, 0.5171, 0.7947], ["O", 0.5869, 0.8586, 0.7121], ["O", 0.2149, 0.1599, 0.5458], ["Si", 0.5662, 0.2876, 0.7525], ["Si", 0.1705, 0.6957, 0.895], ["O", 0.8446, 0.4028, 0.5528], ["O", 0.0764, 0.2338, 0.6587], ["Si", 0.5644, 0.4141, 0.5479], ["Zr", 0.9685, 0.6388, 0.6589], ["O", 0.7806, 0.2581, 0.4913], ["Si", 0.0022, 0.0859, 0.8367], ["Si", 0.5535, 0.6439, 0.8031], ["O", 0.6345, 0.955, 0.8697], ["O", 0.4756, 0.6067, 0.4742], ["O", 0.2617, 0.9538, 0.5135], ["O", 0.8784, 0.7619, 0.8824], ["O", 0.2031, 0.906, 0.6696], ["O", 0.9607, 0.1117, 0.7895], ["O", 0.2622, 0.673, 0.8576], ["O", 0.5682, 0.659, 0.5469], ["Si", 0.7776, 0.9512, 0.5425], ["O", 0.2743, 0.8889, 0.826], ["O", 0.6061, 0.3047, 0.8007], ["O", 0.1379, 0.5832, 0.4589], ["Zr", 0.5986, 0.7936, 0.8719], ["O", 0.2794, 0.5998, 0.6405], ["O", 0.6759, 0.7209, 0.478], ["O", 0.6046, 0.4556, 0.5949], ["O", 0.524, 0.612, 0.7557], ["Zr", 0.2084, 0.3309, 0.6412], ["O", 0.8886, 0.5419, 0.6181], ["O", 0.9363, 0.188, 0.9511], ["O", 0.6677, 0.6697, 0.6193], ["O", 0.9057, 0.1135, 0.6307], ["O", 0.6579, 0.4512, 0.5108], ["Si", 0.0046, 0.4618, 0.7327], ["O", 0.9739, 0.9005, 0.6592], ["O", 0.8568, 0.615, 0.9494], ["O", 0.6791, 0.3013, 0.7224], ["O", 0.0877, 0.7117, 0.6203], ["Si", 0.1433, 0.4499, 0.9026], ["Si", 0.3727, 0.0946, 0.7507], ["O", 0.0585, 0.0643, 0.4941], ["O", 0.4451, 0.7342, 0.8185], ["Si", 0.9805, 0.8214, 0.8535], ["O", 0.2791, 0.7336, 0.4861], ["Si", 0.9419, 0.0496, 0.7453], ["Si", 0.3024, 0.9214, 0.6332], ["O", 0.8794, 0.8341, 0.9679], ["O", 0.6992, 0.8406, 0.5588], ["O", 0.3717, 0.9156, 0.4443], ["Zr", 0.3109, 0.5334, 0.501], ["Si", 0.2205, 0.6865, 0.606], ["Si", 0.9353, 0.2631, 0.9093], ["O", 0.0665, 0.7636, 0.7198], ["O", 0.2258, 0.6114, 0.5622], ["O", 0.2658, 0.1517, 0.4687], ["O", 0.4459, 0.4265, 0.9785], ["O", 0.5684, 0.1256, 0.4776], ["Si", 0.0814, 0.8919, 0.6941], ["Si", 0.0814, 0.7053, 0.768], ["Si", 0.3883, 0.7398, 0.9391], ["Si", 0.7916, 0.3938, 0.5057], ["O", 0.3884, 0.7575, 0.6909], ["O", 0.8504, 0.3161, 0.6643], ["Si", 0.7708, 0.3863, 0.6977], ["Zr", 0.7569, 0.8558, 0.7004], ["O", 0.659, 0.4662, 0.9462], ["Si", 0.8834, 0.5325, 0.5686], ["Si", 0.8818, 0.9756, 0.6268], ["O", 0.2214, 0.7193, 0.7781], ["Si", 0.8277, 0.7409, 0.9296], ["O", 0.8614, 0.4461, 0.7313], ["O", 0.2458, 0.3152, 0.7855], ["O", 0.4306, 0.9458, 0.6542], ["O", 0.5145, 0.0375, 0.9321], ["O", 0.4955, 0.1664, 0.7424], ["Si", 0.1292, 0.4976, 0.5585], ["O", 0.4764, 0.8284, 0.5072], ["Si", 0.5697, 0.1373, 0.531], ["O", 0.0399, 0.5683, 0.7651], ["Si", 0.1958, 0.0816, 0.5041], ["O", 0.7985, 0.6364, 0.5525], ["Si", 0.5456, 0.3811, 0.8379], ["O", 0.0659, 0.9884, 0.7302], ["O", 0.253, 0.154, 0.7315], ["O", 0.1451, 0.0802, 0.8379], ["O", 0.048, 0.5087, 0.6878], ["O", 0.2391, 0.4519, 0.9391], ["Si", 0.677, 0.296, 0.9146], ["O", 0.3, 0.8044, 0.6038], ["O", 0.0083, 0.5616, 0.547], ["O", 0.6618, 0.7227, 0.8191], ["O", 0.353, 0.4112, 0.455], ["O", 0.8134, 0.3368, 0.9086], ["O", 0.33, 0.5586, 0.7161], ["O", 0.9481, 0.9577, 0.8483], ["O", 0.683, 0.0605, 0.5455], ["O", 0.185, 0.4246, 0.5212], ["Si", 0.5359, 0.5279, 0.9591], ["Si", 0.2767, 0.0287, 0.8348], ["Si", 0.4536, 0.8823, 0.6988], ["O", 0.676, 0.1698, 0.8877], ["O", 0.3551, 0.0904, 0.7999], ["O", 0.1234, 0.4353, 0.6026], ["O", 0.4282, 0.8368, 0.9018], ["O", 0.0868, 0.5831, 0.8999], ["Si", 0.415, 0.5163, 0.7521], ["O", 0.8845, 0.9521, 0.5774], ["O", 0.1639, 0.1519, 0.9834], ["O", 0.5779, 0.2711, 0.547], ["Si", 0.3929, 0.9808, 0.9168], ["O", 0.7573, 0.9383, 0.6469], ["O", 0.5585, 0.522, 0.8285], ["Si", 0.5504, 0.7058, 0.4998], ["O", 0.3491, 0.0508, 0.8767], ["O", 0.2742, 0.0326, 0.6055], ["Si", 0.2045, 0.2893, 0.7386], ["O", 0.4962, 0.5664, 0.6582], ["O", 0.9536, 0.1847, 0.8675], ["O", 0.8746, 0.4663, 0.4744], ["O", 0.0077, 0.7642, 0.8072], ["Si", 0.3777, 0.6241, 0.6755], ["O", 0.5984, 0.6154, 0.9941], ["O", 0.5927, 0.3702, 0.8837], ["O", 0.4628, 0.618, 0.928], ["O", 0.4719, 0.3908, 0.7426], ["O", 0.8405, 0.9498, 0.7434], ["Si", 0.3457, 0.8611, 0.4895], ["O", 0.4087, 0.3436, 0.8409]]}, "definitions": "The barrier for holes is the channel's valence edge less the insulator's, and that for electrons is the insulator's conduction edge less the channel's. By our own rule, the glass's valence edge passes over one filled level for every 20 anions, which in oxides usually puts it 0.2 to 0.7 eV under the highest, and with nitrogen can put it further. Its conduction edge passes over up to as many empty levels that are spread over fewer than ten atoms.", "run_times": ["r²SCAN and HSE06 on the channel's crystal in our DFT code (8 atoms): 46 s on 16 vCPUs (Intel Xeon).", "melt, quench and vibrations of the glass with PET-MAD, 6 runs (114 atoms): 2,374 to 2,482 s each on 4 vCPUs (AMD EPYC).", "r²SCAN relaxation of the glass in our DFT code, 6 runs (114 atoms): 124 to 277 s each on 16 vCPUs (AMD EPYC, Intel Xeon).", "levels of the glass in our DFT code, once with HSE06 and twice with dielectric-dependent PBE0, 6 runs (114 atoms): 188 to 464 s each on 16 vCPUs (AMD EPYC, Intel Xeon).", "melt and quench of the insulator on the channel with PET-MAD, 10 runs (244 atoms): 585 to 1,295 s each on 16 vCPUs (AMD EPYC, Intel Xeon).", "r²SCAN relaxation of the stack in our DFT code, 10 runs (244 atoms): 261 to 763 s each on 16 vCPUs (AMD EPYC, Intel Xeon)."]}